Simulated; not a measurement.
{"formula": "Y2SnSe", "space_group": "R-3m", "property": "orbital make-up of the electronic states", "method": {"name": "r²SCAN+rVV10, with Löwdin's projections of the states", "program": "our DFT code", "known_error": "In our tests on 61 crystals, our DFT code and VASP agreed within 0.05 eV on a centre and 1 point on a share nine times in ten, but another choice of orbitals often changes a share by 10 to 60% of itself, and typically moves a centre by 0.1 eV, or by 0.3 for an early metal's d and 0.7 for a metal's p."}, "notes": ["Our DFT code projects the states on free atoms' orbitals, made orthogonal by Löwdin's method, and our own script averages over energy, so counts and shares are approximate.", "A shell's centre is the mean energy of the middle 80% of its filled states, over all its element's atoms, and its marks are the means around their 10% and 90% points. Its count includes its share of the bonds, so a formally empty shell has one too.", "Energies are from the Fermi level, and states are counted down to −17 eV. A shell may have gaps between its marks, so its centre is a mean and needn't be a level. Weight in a distant band can pull a mark far out, and the centre too.", "Densities of states are of both spins, and are converged to about 5%, except beside narrow peaks and in dips. Those at the Fermi level are averaged over about 0.1 eV, so beside a steep edge they take in its tail.", "The rest of the states lies in shells that aren't named, such as most elements' outer s, or in no orbital, as between the atoms. Most metals' empty p shells aren't projected on, so their neighbours' counts and shares take in part of that weight.", "The d shell of Y is wide enough to take in part of the neighbours' states, so its weight in the filled states and at the Fermi level can be too high.", "These states are calculated without spin–orbit coupling, which would split Se 4p and Sn 5p."], "values": {"filled_shells": {"Y 4d": {"electrons_per_atom": 2.0, "centre_eV": -2.63, "lower_mark_eV": null, "upper_mark_eV": -0.5}, "Sn 5s": {"electrons_per_atom": 1.3, "centre_eV": -7.17, "lower_mark_eV": -7.8, "upper_mark_eV": -5.8}, "Sn 5p": {"electrons_per_atom": 3.2, "centre_eV": -1.55, "lower_mark_eV": -3.1, "upper_mark_eV": -0.5}, "Se 4p": {"electrons_per_atom": 4.7, "centre_eV": -4.44, "lower_mark_eV": -5.2, "upper_mark_eV": -3.4}}, "states_at_the_fermi_level_per_eV_per_atom": 0.24, "mean_states_per_eV_per_atom_in_ranges_from_the_fermi_level": {"−1.5 to 0 eV": 0.54, "−0.3 to 0 eV": 0.33, "0 to 0.3 eV": 0.22, "0 to 1.5 eV": 0.36}, "shares_at_the_fermi_level_percent": {"Y 4d": 59, "Sn 5p": 33, "Se 4p": 5, "the rest": 3}, "states_at_the_fermi_level_per_eV_per_atom_of_its_element": {"Y 4d": 0.29, "Sn 5s": 0.001, "Sn 5p": 0.32, "Se 4p": 0.049}}, "structure": {"cell": {"a": 4.226, "c": 20.931}, "sites": [["Y", "6c", 0, 0, 0.2485], ["Sn", "3a", 0, 0, 0], ["Se", "3b", 0, 0, 0.5]], "relaxed_in": "r²SCAN+rVV10", "starting_structure": "a calculated one from the Alexandria database"}, "ground_state": {"method": "r²SCAN+rVV10", "program": "our DFT code", "energy_above_hull_meV_per_atom": 35, "magnetic_order": "none"}, "notes_on_the_results": {"notes": ["Part of Y 4d lies far down, among the s bands, which pull its lower mark down to −7.6 eV, so that isn't given as a value.", "Within 1.5 eV of the Fermi level the density of states, per eV and atom and averaged over about 0.1 eV, is highest (0.90) at the lower end of that range. Within 1.5 eV of the Fermi level it is lowest (0.21) at +0.15 eV.", "The remaining notes are on the crystal's structure and ground state.", "Another structure of this formula, one from Alexandria in space group I4_1/amd, lies 33 meV per atom below the crystal."]}, "run_times": {"this_property": ["Our DFT code, r²SCAN+rVV10 single point with density of states (4 atoms, 10×10×10 k-mesh, 18×18×18 k-mesh for the density of states): 16 s on 16 vCPUs (Intel Xeon)."]}}